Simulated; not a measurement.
{"formula": "Bi2CoTiO6", "space_group": "Pm", "property": "band gap and magnetic moments under pressure", "method": {"name": "r²SCAN+U (U = 2.3 eV on Co and 1.4 eV on Ti), from cells of slightly less and more volume with the shape and atoms relaxed, at 0 K", "program": "dft", "known_error": "In our tests of r²SCAN on nine mostly stiff crystals without moments, the gap's dE/d ln V was on average 1.0 eV from the measured one and its dE/dP 7 meV per GPa, though a soft crystal's error per GPa can be many times that, and those tests say nothing of a magnet's slopes."}, "notes": ["The slopes leave out spin–orbit coupling, which can change them.", "The remaining notes are on the crystal's structure and ground state.", "In our tests on oxides, the gap in r²SCAN with a U missed measured ones by 0.5 eV on average, and was about as often too wide as too narrow.", "With spin–orbit coupling a gap in r²SCAN+U is usually too narrow, so it needn't be nearer the real one than the gap without.", "r²SCAN+U can choose the wrong magnetic order, or give one to a crystal that really has none."], "caution": "Some of these results are doubtful; see the notes after them.", "values": {"gap_slope_with_pressure_meV_per_GPa": -53.9, "gap_slope_with_log_volume_eV": 3.45, "least_direct_gap_slope_with_log_volume_eV": 2.99, "log_moment_slope_with_log_volume": 0.04, "hydrostatic_bulk_modulus_GPa": 64.0}, "structure": {"cell": {"a": 4.775, "b": 5.379, "c": 5.398, "beta": 91.08}, "sites": [["Bi", "1a", 0, 0, 0], ["Bi", "1b", 0.0402, 0.5, 0.546], ["Co", "1a", 0.4485, 0, 0.5591], ["Ti", "1b", 0.4376, 0.5, 0.0765], ["O", "1a", 0.8472, 0, 0.6255], ["O", "1b", 0.8069, 0.5, 0.0736], ["O", "2c", 0.2995, 0.258, 0.8271], ["O", "2c", 0.3113, 0.2625, 0.3163]], "relaxed_in": "r²SCAN+U (U = 2.3 eV on Co and 1.4 eV on Ti)", "starting_structure": "a calculated one from the Alexandria database"}, "ground_state": {"method": "r²SCAN+U", "program": "dft", "energy_above_hull_meV_per_atom": 45, "band_gap_eV": 1.71, "band_gap_with_spin_orbit_eV": 1.49, "magnetic_order": "antiferromagnetic"}, "notes_on_the_results": {"notes": ["With 2% less and more volume (steps of 0.02 in ln V), and the shape and atoms relaxed, in the same magnetic order, the pressure changes by +1.35 and −1.21 GPa, which is a bulk modulus of 64.0 GPa. Each 1% of volume changes a by 0.66%, b by 0.18% and c by 0.17%, and the angles too.", "The r²SCAN+U gap changes by −69 meV when squeezed and by +69 meV when stretched, so dE/d ln V is 3.45 eV and dE/dP is −53.9 meV per GPa.", "The least direct gap changes by −60 meV when squeezed and by +60 meV when stretched, so its dE/d ln V is 2.99 eV and its dE/dP is −46.7 meV per GPa.", "The integral of the spin density's size, which is 0.30 μB per atom, changes by −0.09% when squeezed and by +0.07% when stretched, so d ln m/d ln V is 0.04.", "A small strain leads to a lower energy, so the structure may be unstable, and these results are for it with its symmetry kept."]}, "run_times": {"this_property": ["r²SCAN+U relaxation in a fixed cell, 9 runs (20 atoms, 144 k-points, spin-polarised): from 1.7 min (4 steps) to 4.3 min (7 steps) on 16 vCPUs (Intel Xeon), summing to 27 min.", "r²SCAN+U single point with band energies, 3 runs (20 atoms, 144 k-points, bands at 24 k-points, spin-polarised): 50 to 58 s each on 16 vCPUs (Intel Xeon), summing to 2.7 min.", "Together these used 7.9 vCPU-hours."]}}